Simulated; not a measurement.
{"formula": "BiRhS", "space_group": "P2_13", "property": "band gap", "method": {"name": "HSE06, without phonons or spin–orbit coupling, but for the values that name the coupling", "program": "dft", "known_error": "In our tests on 13 compounds of Ru, Rh or Os without moments, to which it gave under 2.3 eV, HSE06's gap was always wider than the measured one, by 0.35 eV on average."}, "notes": ["HSE06's band edges were sought on its k-mesh, at points where the ground state's bands lie at or near their edges, and where its own levels pointed to a narrower gap. So a place that symmetry doesn't fix is usually taken from those bands, and is only rough.", "The change that spin–orbit coupling makes to the gap is from HSE06 made self-consistent with it.", "Coordinates of k are in the reciprocal axes of the conventional cell.", "The remaining notes are on the crystal's structure and ground state.", "The ground state's two gaps alone don't show whether spin–orbit coupling has inverted the bands."], "values": {"band_gap_eV": 0.94, "gap_type": "indirect", "valence_top_at": "near k = (0.33, 0.33, 0)", "conduction_bottom_at": "near k = (0.14, 0, 0)", "least_direct_gap_eV": 1.31, "least_direct_gap_at": "near k = (0.32, 0, 0.22)", "band_gap_with_spin_orbit_eV": 0.75, "least_direct_gap_with_spin_orbit_eV": 1.11}, "structure": {"cell": {"a": 6.183}, "sites": [["Bi", "4a", 0.3722, 0.3722, 0.3722], ["Rh", "4a", 0.0205, 0.0205, 0.0205], ["S", "4a", 0.6185, 0.6185, 0.6185]], "relaxed_in": "r²SCAN", "starting_structure": "a calculated one from the Materials Project"}, "ground_state": {"method": "r²SCAN", "program": "dft", "energy_above_hull_meV_per_atom": 0, "band_gap_eV": 0.59, "band_gap_with_spin_orbit_eV": 0.45, "magnetic_order": "none"}, "run_times": {"this_property": ["HSE06 single point with band energies (12 atoms, 54 k-points, bands at 4 k-points): 60 s on 16 vCPUs (AMD EPYC).", "HSE06 single point (12 atoms, 54 k-points): 25 s on 16 vCPUs (AMD EPYC).", "HSE06+SOC single point with band energies (12 atoms, 54 k-points, bands at 4 k-points): 3.7 min on 32 vCPUs (AMD EPYC).", "Together these used 2.3 vCPU-hours."]}}